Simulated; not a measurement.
{"formula": "Pt14AgSb", "space_group": "Cmmm", "property": "electric field gradients and quadrupole couplings", "method": {"name": "r²SCAN", "program": "dft", "known_error": "In our tests on 74 crystals, 83 quadrupole couplings of various elements lay typically 10% from the measured ones, and within 25% four times in five, though small ones can be far off."}, "notes": ["Spin–orbit coupling is left out, which can move the gradients at and beside Pt and Sb. In our tests it moved some heavy elements' by next to nothing, and Bi's in Bi₂Se₃ by over half."], "caution": "Some of these results are doubtful; see the notes after them.", "values": {"sites": null}, "structure": {"cell": {"a": 5.504, "b": 9.589, "c": 9.612}, "sites": [["Pt", "2a", 0, 0, 0], ["Pt", "2b", 0.5, 0, 0], ["Pt", "4e", 0.25, 0.25, 0], ["Pt", "4f", 0.25, 0.25, 0.5], ["Pt", "8n", 0, 0.2533, 0.2486], ["Pt", "8o", 0.2468, 0, 0.2491], ["Ag", "2c", 0.5, 0, 0.5], ["Sb", "2d", 0, 0, 0.5]], "relaxed_in": "r²SCAN", "starting_structure": "a calculated one from the Alexandria database"}, "ground_state": {"method": "r²SCAN", "program": "dft", "energy_above_hull_meV_per_atom": 43, "magnetic_order": "none"}, "notes_on_the_results": {"notes": ["The gradients are for atoms at rest. Vzz is the tensor's principal value of largest size, in 10²¹ V/m², and η its asymmetry. A site's number counts its element's sites in the structure's order. None is given as a value, since a gradient at Pt didn't settle.", "At Pt1, Vzz = +6.63 along b and η = 0.32. A coarser mesh of k-points changes it by 16%.", "At Pt2, Vzz = −4.12 along c and η = 0.46. A coarser mesh of k-points changes it by 18%.", "The gradient at Pt3 didn't settle, since its Vzz of about +1.60 changes by 0.92 on a coarser mesh of k-points.", "At Pt4, Vzz = −13.3 at 21° to its shortest bond (to Pt) and η = 0.93.", "The gradient at Pt5 didn't settle, since its Vzz of about +1.80 changes by 0.58 on a coarser mesh of k-points.", "At Pt6, Vzz = −7.46 at 20° to its shortest bond (to Pt) and η = 0.12.", "By Löwdin's projections, Pt1's d orbitals hold 8.95 electrons, and dxy + dx²−y² − (dxz + dyz)/2 − dz² is +0.02, with z along the axis of Vzz; Pt4's d orbitals hold 9.08 electrons, and dxy + dx²−y² − (dxz + dyz)/2 − dz² is +0.02, with z along the axis of Vzz; Pt6's d orbitals hold 9.00 electrons, and dxy + dx²−y² − (dxz + dyz)/2 − dz² is +0.05, with z along the axis of Vzz. These counts move charge from anions to cations, so they compare only between sites with like neighbours, and to about 0.03 electron. A positive imbalance makes Vzz more positive, but uneven p orbitals, which aren't counted, often outweigh it.", "Vzz at other sites: Ag +5.94, Sb +4.49.", "At another element's site that isn't called unsure, a coarser mesh of k-points may change the gradient by up to a quarter, or by 0.04 × 10²¹ V/m² where it is small."]}, "run_times": {"this_property": ["r²SCAN single point with electric field gradients, 2 runs (16 atoms, 800 eV cutoff): 39 s (405 k-points) and 92 s (768 k-points) on 16 vCPUs (Intel Xeon).", "r²SCAN single point (16 atoms, 864 k-points): 55 s on 16 vCPUs (Intel Xeon).", "Together these used 50 vCPU-minutes."]}}